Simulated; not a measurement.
{"formula": "V2PtN", "space_group": "Cmcm", "property": "magnetic ground state among collinear orders", "method": {"name": "r²SCAN", "program": "dft", "known_error": "On metals of V to Ni other than oxides and halides in our tests, it told rightly whether a magnet has a net moment or is an antiferromagnet in 82 of 96, made strong magnets' net moments 14% too large on average, and gave moments to 13 of 22 that have no magnetic order. Its competing phases and elements may have used any of our builds. Put on one zero, their energies agreed within 0.13 meV per atom in nine of ten, but about one magnetic run in fifty ended in another state."}, "notes": ["The moments are spins alone, and a site's is that within a sphere whose radius is about 0.4 of its atom's shortest bond.", "A label such as V1 counts that element's sites, in the structure's order.", "The values with spin–orbit coupling rest on a further run, with no atom moved and the spins started along c. All the others leave it out.", "Plain r²SCAN's moments in the antiferromagnetic metals that we tested were about right where the measured ones are large, but 1 to 2 μB too high where those are about 2 μB or less. Plain r²SCAN also gives moments, small or large, to many metals that have no magnetic order."], "caution": "Some of these results are doubtful; see the notes after them.", "structure": {"cell": {"a": 2.777, "b": 16.115, "c": 4.12}, "sites": [["V", "4c", 0, 0.1128, 0.25], ["V", "4c", 0, 0.2879, 0.25], ["Pt", "4c", 0, 0.4491, 0.25], ["N", "4c", 0, 0.7011, 0.25]], "relaxed_in": "r²SCAN", "starting_structure": "a calculated one from the Alexandria database"}, "values": {"magnetic_order": "antiferromagnetic", "kind_of_order_is_decided_in_this_method": false, "net_moment_μB_per_formula_unit": 0.0, "site_moments_μB": {"V1": [0.43, -0.43], "V2": [0.3, -0.3]}, "with_spin_orbit": {"sizes_of_spin_moments_μB": {"V": {"from": 0.3, "to": 0.43}}}, "without_it_on_the_same_k_points": {"sizes_of_spin_moments_μB": {"V": {"from": 0.3, "to": 0.45}}}, "list_of_orders": [{"order": "the ground state's order (spins opposed in 2/3 of the V2–V2 pairs at 2.76 Å, all of the V1–V1 pairs at 2.77 Å, none of the V1–V2 pairs at 2.81 Å, all at 3.95 Å, all of the V1–V1 pairs at 4.12 Å, all of the V2–V2 pairs at 4.12 Å and half of the V1–V1 pairs at 4.18 Å)", "energy_meV_per_magnetic_atom": -1.9}, {"order": "spins opposed in 2/3 of the V2–V2 pairs at 2.76 Å, all of the V1–V1 pairs at 2.77 Å, none of the V1–V2 pairs at 2.81 Å, all at 3.95 Å, none of the V1–V1 pairs at 4.12 Å, none of the V2–V2 pairs at 4.12 Å and none of the V1–V1 pairs at 4.18 Å", "energy_meV_per_magnetic_atom": -1.5}, {"order": "spins opposed in none of the V1–V1 pairs at 2.77 Å, none at 4.12 Å and all at 4.18 Å (0.4 μB on only half of the V)", "energy_meV_per_magnetic_atom": -1.3}, {"order": "no moments", "energy_meV_per_magnetic_atom": 0}]}, "ground_state": {"method": "r²SCAN", "program": "dft", "energy_above_hull_meV_per_atom": 74}, "notes_on_the_results": {"notes": ["By their coarse meshes of k-points, the list's energies can be several meV off.", "The magnetic order is undecided, since the lowest states are too close to rank with confidence. The values are for one of them. Spins are opposed in 2/3 of the V2–V2 pairs at 2.77 Å and in all of the V1–V1 pairs at 2.78 Å. The pairs that N bridges at over 140° are V–N–V at 3.96 Å (179°) and 4.12 Å (170°), all opposed. DFT often gives a metal weak moments that the real one lacks, so this one's may not be real.", "This is the lowest state found from 22 collinear starts. The list's distances and energies, per V, are from rougher runs with fewer k-points, on the structure relaxed from parallel spins. With the two compared states relaxed and with the full k-points, this state lies 2.3 meV per V below the state without moments. The list leaves out further states, from −0.8 up."]}}